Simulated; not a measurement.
{"property": "core-level binding energies and their shifts (XPS)", "surface": "amorphous InGaZnO₄ with 6.9 OH per nm²", "species": "ZrCp(NMe2)3 ((cyclopentadienyl)tris(dimethylamido)zirconium), adsorbed whole. Its Zr is bonded to 1 O of the surface; 1 of its N is bonded to 1 Ga of the surface. It accepts 1 hydrogen bond.", "structure_from": "r²SCAN+rVV10 in our DFT code relaxed it, after a search with a learned potential. It's the lowest structure found in which the adsorbate stays whole, and its reactions, which may lead lower, weren't searched for. In that functional it lies at -2.58 eV from the clean slab and the free adsorbate.", "series": ["Core levels after adsorption of compounds of Zr on amorphous InGaZnO₄ with 6.9 OH per nm², changing the ligands", "Core levels after adsorption of ZrCp(NMe2)3 on hydroxylated amorphous oxides, changing the oxide"], "slab": "The slab was cut from a glass that the learned potential PET-MAD-S 1.6 quenched from the melt, and that r²SCAN+rVV10 relaxed to zero stress. Its lower part is held, and carries three split water molecules. That potential placed the water, and annealed the slab, and r²SCAN+rVV10 then chose among several forms. Here its cell has 55 O, 12 Zn, 12 In, 12 Ga, 37 H, Zr, 11 C and 3 N in all, on 1.16 nm², which makes 0.86 of the added species per nm². This is one patch of 1.2 nm² of one glass, whose sites differ from each other and from other patches'. The clean face is metastable, as a rearranged form of a slab of 105 atoms lies about 0.4 eV lower in r²SCAN+rVV10.", "definition": "A binding energy is the energy that takes one electron out of that atom's core shell, with the other electrons relaxed and the nuclei held, as in the main line of an X-ray photoelectron spectrum (XPS). It counts from the clean face's vacuum level, with the substrate's own lines held where they are on the clean face, as spectra are aligned in practice. A measured spectrum counts from the sample's Fermi level, and so lies several eV lower, so it's the distances between the lines here, the substrate's included, that compare with one. A shift is this line less the other, so that a positive one is a higher binding energy. Its initial-state part is the change in the depth of the shell's Kohn–Sham level without a hole, and its final-state part is the rest, which is negative where the hole is better screened. Satellites, multiplets and vibrations are left out.", "method": "Plane-wave PAW DFT in VASP 6.6.1, in r²SCAN, HSE06 and PBEsol, all on that one structure, with a cutoff of 450 eV, real-space projectors, Gaussian smearing of 0.05 eV, the Γ point, and the Coulomb kernel cut off across the vacuum. The PAW files are O, Zn, In_d, Ga_d, H, Zr_sv, C and N_GW. Each energy is the difference of two self-consistent total energies, with and without the hole (ΔSCF). The hole is spherical and has no spin, and the rest of the core is frozen. The runs have no spin. The electron leaves the slab. Our own classical correction turns the thin slab, with a hole in every cell, into a thick solid with one hole. It treats the hole as a charge in a layered dielectric (after Komsa and Pasquarello, Phys. Rev. Lett. 110, 095505, 2013), whose permittivity is the slab's own answer to a field in r²SCAN. With a hole the bands' fillings are held, with few or no empty bands, so VASP's warnings of too few bands and of their order are expected. The energy is minimised until a step gains under 3 meV, or for at most 16 steps (twice, if those still gain over 30), in PBEsol from the ground state's orbitals, and then in each other functional from the last one's. That aims at the state which grows out of the ground state, though where the hole pulls an empty level down, electrons can drift into it. Charges are Bader's, from critic2, and count the hole's own. They're only a rough guide to a shift, since a hole makes its atom's basin swell, and the border between two atoms of one element moves easily. So a species' gain of Bader electrons overstates what the hole draws from the slab, most of all where its atom is bonded to the surface. A bond here is a distance within about 0.4 Å of the sum of two covalent radii.", "scale": "The calculation gives only differences, so each functional is made to match one measured line of each element, which no shift depends on: Zr 3d5/2 at 178.8 eV from the Fermi level in zirconium (as given by the X-Ray Data Booklet), with HSE06 made to match r²SCAN on ZrCl4 gas instead; N 1s at 405.52 eV in NH3 gas (as given by Jana and Herbert, 2023); C 1s at 290.84 eV in CH4 gas (as given by Wang and Chong, 2025); O 1s at 539.9 eV in H2O gas (as given by Ozaki et al., 2016); Ga 2p3/2 at 1116.4 eV from the Fermi level in gallium (as given by the X-Ray Data Booklet), with HSE06 made to match r²SCAN on GaMe3 gas instead; In 3d5/2 at 443.9 eV from the Fermi level in indium (as given by the X-Ray Data Booklet), with HSE06 made to match r²SCAN on InMe3 gas instead; Zn 2p3/2 at 1021.8 eV from the Fermi level in zinc (as given by the X-Ray Data Booklet), with HSE06 made to match r²SCAN on ZnMe2 gas instead. ", "known_errors": "Our lab check was on OH, water and small molecules on oxides, half of them on TiO₂. r²SCAN missed 14 measured shifts between two lines of one element in one sample by 0.30 eV on average, or 11% of their mean size (HSE06 by 0.31 eV and PBEsol by 0.29 eV), and by 1.1 at most, and had the right sign in 14 of the 14 of 0.2 eV or more. It missed 4 distances between lines of unlike elements by 0.34 eV on average, or 0.16% (HSE06 by 0.26 eV and PBEsol by 0.53 eV), and by 0.5 at most. That met our own marks. It had no case like this one, with such a species on this sort of substrate, so these values' errors may be larger. A transition metal's own line in a compound is less sure: r²SCAN missed 6 measured shifts of Ti, Cr, Fe and Co between gases by 0.45 eV on average, or 18% (HSE06 by 0.30 eV). The scale of Zr, Ga, In and Zn is set in a metallic crystal, and carries over to other materials less well. On such scales r²SCAN's binding energies of gases were off from measurements by -0.1 to +0.1 eV for Sn, -1.2 to -0.3 eV for Ti, -1.1 to -0.3 eV for Cr, +0.3 to +0.4 eV for Fe and +0.2 to +0.9 eV for Co (at most 0.3%), and no other element was tested. A distance between such a line and another element's has that error too, and shifts between like compounds should be surer. On the molecules by which we chose the PAW files, r²SCAN's shifts differed on average from those of all-electron PySCF, whose whole core relaxes, by 0.05 eV for Zr (2%; 4 molecules; 0.05 eV in the final-state part alone), 0.04 eV for N (1%; 8 molecules; 0.02 eV in the final-state part alone), 0.05 eV for C (1%; 10 molecules; 0.03 eV in the final-state part alone), 0.03 eV for O (2%; 8 molecules; 0.05 eV in the final-state part alone), 0.04 eV for Ga (2%; 4 molecules; 0.29 eV in the final-state part alone), 0.04 eV for In (2%; 3 molecules; 0.08 eV in the final-state part alone) and 0.14 eV for Zn (6%; 3 molecules; 0.29 eV in the final-state part alone). In tests on a few insulators and semiconductors, a line moved by 0.03 eV on average and 0.16 at most with the holes twice as far apart, at the same coverage (21 holes, in PBEsol); by 0.03 eV on average and 0.10 at most with a thicker slab (9 holes, in PBEsol); by 0.01 eV on average and 0.08 at most with a finer k-mesh (15 holes, in PBEsol); by 0.03 eV on average and 0.13 at most with a cutoff of 600 eV and exact projectors (9 holes, in r²SCAN). Between our thin slabs of one compound, the distance of the substrate's own lines from each other varies by up to about 0.4 eV (0.7 in SrTiO₃). No shift of a surface species from a free molecule was checked against measurements, and such a one also has the error of the face's vacuum level. The lines are for this coverage, and include the field of the species in the other cells. In three PBEsol tests outside metals, a quarter of the coverage moved a line by 0.14 to 0.37 eV, or 14 to 27% of the species' change to the vacuum level. A line also depends on its structure: bonds 0.02 Å shorter moved one molecule's Hf 4f by 0.22 eV.", "substrate": {"about": "Its own lines are of a hole on one atom near the clean slab's middle, which is only 5 Å under its outermost atoms, moved by their initial-state shifts to the mean of that element's atoms there.", "binding_energy_eV": {"In 3d5/2": {"r²SCAN": 448.97, "HSE06": 449.05, "PBEsol": 448.82}, "Ga 2p3/2": {"r²SCAN": 1121.72, "HSE06": 1121.84, "PBEsol": 1121.49}, "Zn 2p3/2": {"r²SCAN": 1025.85, "HSE06": 1025.97, "PBEsol": 1025.75}, "O 1s": {"r²SCAN": 534.55, "HSE06": 534.54, "PBEsol": 534.64}}, "standard_deviation_of_those_atoms'_levels_in_r²SCAN_eV": {"In": 0.35, "Ga": 0.36, "Zn": 0.21, "O": 0.43}, "electronic_permittivity_in_the_slab's_middle_in_r²SCAN": 4.0, "change_of_the_vacuum_level_from_the_clean_face's_in_r²SCAN_eV": -0.62}, "lines": [{"line": "Zr 3d5/2", "atom": "Zr1", "which_is": "Zr in ZrCp(NMe2)3, bonded to 3 N and 5 C, and to O of the surface", "atoms_like_it_with_itself": 1, "bond_lengths_ang": {"N": [2.08, 2.17, 2.33], "C": [2.55, 2.56, 2.56, 2.56, 2.57], "surface O": [2.17]}, "height_over_the_clean_face's_outermost_heavy_atom_ang": 1.3, "binding_energy_eV": {"r²SCAN": 185.91, "HSE06": 185.88, "PBEsol": 185.54}, "shifts": [{"from": "free ZrCp(NMe2)3's Zr bonded to 3 N and 5 C", "eV": {"r²SCAN": 0.45, "HSE06": 0.49, "PBEsol": 0.35}, "initial-state_part_in_r²SCAN_eV": 1.29, "final-state_part_in_r²SCAN_eV": -0.84}], "in_r²SCAN": {"bader_charge_without_and_with_the_hole_e": [2.37, 2.25], "species'_gain_of_bader_electrons_with_the_hole": 0.2, "correction_for_the_hole's_images_already_included_eV": 3.19}}, {"line": "N 1s", "atom": "N2", "which_is": "N in ZrCp(NMe2)3, bonded to 2 C and Zr, and to Ga of the surface", "atoms_like_it_with_itself": 1, "bond_lengths_ang": {"C": [1.47, 1.47], "Zr": [2.33], "surface Ga": [1.99]}, "height_over_the_clean_face's_outermost_heavy_atom_ang": 1.2, "binding_energy_eV": {"r²SCAN": 403.23, "HSE06": 403.34, "PBEsol": 403.36}, "shifts": [{"from": "free ZrCp(NMe2)3's N bonded to 2 C and Zr (the mean of 3 such atoms, at 402.79 eV in r²SCAN, which lie from 402.59 to 402.92)", "eV": {"HSE06": 0.53, "PBEsol": 0.37}, "initial-state_part_in_r²SCAN_eV": 1.29, "final-state_part_in_r²SCAN_eV": -0.85}], "in_r²SCAN": {"bader_charge_without_and_with_the_hole_e": [-1.25, -1.2], "species'_gain_of_bader_electrons_with_the_hole": 0.23, "correction_for_the_hole's_images_already_included_eV": 3.13}}, {"line": "C 1s", "atom": "C3", "which_is": "C in ZrCp(NMe2)3, bonded to 3 H and N", "atoms_like_it_with_itself": 6, "bond_lengths_ang": {"H": [1.09, 1.1, 1.1], "N": [1.45]}, "height_over_the_clean_face's_outermost_heavy_atom_ang": 3.1, "binding_energy_eV": {"r²SCAN": 290.51, "HSE06": 290.53, "PBEsol": 290.45}, "shifts": [{"from": "free ZrCp(NMe2)3's C bonded to 3 H and N", "eV": {"r²SCAN": -0.3, "HSE06": -0.27, "PBEsol": -0.35}, "initial-state_part_in_r²SCAN_eV": 0.57, "final-state_part_in_r²SCAN_eV": -0.87}], "in_r²SCAN": {"bader_charge_without_and_with_the_hole_e": [0.36, -0.75], "species'_gain_of_bader_electrons_with_the_hole": 0.13, "range_of_the_like_atoms'_initial-state_shifts_from_this_one_eV": [-0.2, 0.14], "correction_for_the_hole's_images_already_included_eV": 3.33}}, {"line": "N 1s", "atom": "N4", "which_is": "N in ZrCp(NMe2)3, bonded to 2 C and Zr", "atoms_like_it_with_itself": 2, "bond_lengths_ang": {"C": [1.44, 1.45], "Zr": [2.08]}, "height_over_the_clean_face's_outermost_heavy_atom_ang": 3.1, "binding_energy_eV": {"r²SCAN": 402.61, "HSE06": 402.65, "PBEsol": 402.77}, "shifts": [{"from": "free ZrCp(NMe2)3's N bonded to 2 C and Zr (the mean of 3 such atoms, at 402.79 eV in r²SCAN, which lie from 402.59 to 402.92)", "eV": {"r²SCAN": -0.19, "HSE06": -0.16, "PBEsol": -0.22}, "initial-state_part_in_r²SCAN_eV": 0.68, "final-state_part_in_r²SCAN_eV": -0.87}], "in_r²SCAN": {"bader_charge_without_and_with_the_hole_e": [-1.26, -1.2], "species'_gain_of_bader_electrons_with_the_hole": 0.15, "correction_for_the_hole's_images_already_included_eV": 3.32}}, {"line": "C 1s", "atom": "C5", "which_is": "C in ZrCp(NMe2)3, bonded to H, 2 C and Zr", "atoms_like_it_with_itself": 5, "bond_lengths_ang": {"H": [1.08], "C": [1.41, 1.41], "Zr": [2.55]}, "height_over_the_clean_face's_outermost_heavy_atom_ang": 1.5, "binding_energy_eV": {"r²SCAN": 289.57, "HSE06": 289.71, "PBEsol": 289.56}, "shifts": [{"from": "free ZrCp(NMe2)3's C bonded to H, 2 C and Zr", "eV": {"r²SCAN": -0.26, "HSE06": -0.24, "PBEsol": -0.33}, "initial-state_part_in_r²SCAN_eV": 0.62, "final-state_part_in_r²SCAN_eV": -0.88}], "in_r²SCAN": {"bader_charge_without_and_with_the_hole_e": [-0.18, -1.3], "species'_gain_of_bader_electrons_with_the_hole": 0.1, "range_of_the_like_atoms'_initial-state_shifts_from_this_one_eV": [-0.12, 0.07], "correction_for_the_hole's_images_already_included_eV": 3.17}}, {"line": "O 1s", "atom": "O6", "which_is": "surface O bonded to H and Ga, and to Zr of the species", "atoms_like_it_with_itself": 1, "bond_lengths_ang": {"H": [0.96], "Ga": [2.0], "species Zr": [2.17]}, "height_over_the_clean_face's_outermost_heavy_atom_ang": -0.7, "binding_energy_eV": {"r²SCAN": 536.43, "HSE06": 536.44, "PBEsol": 536.36}, "shifts": [{"from": "the substrate's own line", "eV": {"r²SCAN": 1.89, "HSE06": 1.9, "PBEsol": 1.71}, "initial-state_part_in_r²SCAN_eV": 0.82, "final-state_part_in_r²SCAN_eV": 1.07}], "in_r²SCAN": {"bader_charge_without_and_with_the_hole_e": [-1.34, -0.84], "correction_for_the_hole's_images_already_included_eV": 3.0}}, {"line": "Ga 2p3/2", "atom": "Ga7", "which_is": "surface Ga bonded to 4 O, and to N of the species", "atoms_like_it_with_itself": 1, "bond_lengths_ang": {"O": [1.87, 1.89, 1.97, 2.0], "species N": [1.99]}, "height_over_the_clean_face's_outermost_heavy_atom_ang": -0.7, "binding_energy_eV": {"r²SCAN": 1121.75, "HSE06": 1121.88, "PBEsol": 1121.54}, "shifts": [{"from": "the substrate's own line", "eV": {"r²SCAN": 0.03, "HSE06": 0.04, "PBEsol": 0.05}, "initial-state_part_in_r²SCAN_eV": -0.17, "final-state_part_in_r²SCAN_eV": 0.2}], "in_r²SCAN": {"bader_charge_without_and_with_the_hole_e": [1.89, 2.27], "correction_for_the_hole's_images_already_included_eV": 2.98}}], "agreement_of_the_functionals": {"shifts_whose_sign_they_agree_on": 6, "shifts_whose_sign_they_disagree_on": 0, "other_shifts_within_0.1_eV_of_zero_in_one_or_more": 1, "their_mean_span": "0.10 eV, or 21% of the shifts' mean size"}, "clean_face's_top_atoms'_binding_energies_in_r²SCAN_eV": ["O bonded to H, Ga and In, 2.7 Å deep: 535.99", "O bonded to H, Ga and In, 0.3 Å deep: 537.20", "Ga bonded to 4 O, 2.0 Å deep: 1121.90", "Ga bonded to 4 O, 2.5 Å deep: 1122.23", "O bonded to H and Ga, 0.0 Å deep: 536.09", "O bonded to H and Ga, 0.4 Å deep: 536.46", "O bonded to H and 2 Zn, 1.8 Å deep: 536.45", "O bonded to H, In and Zn, 0.5 Å deep: 535.83", "Ga bonded to 5 O, 1.8 Å deep: 1122.26"], "structure": {"about": "In Å, with z along the outward normal. The atoms with lines are numbered, and the rest of the species and the slab's nearest atoms follow.", "cell_ang": [[10.829, 0.0, 0.0], [0.318, 10.751, 0.0], [0.0, 0.0, 27.0]], "atoms": ["Zr1 0.00 0.00 0.00", "N2 1.87 1.38 -0.08", "C3 -1.34 2.00 1.81", "N4 -0.45 0.85 1.84", "C5 -0.44 -2.50 0.20", "O6 0.33 0.78 -1.99", "Ga7 2.20 1.47 -2.04", "C 0.54 -2.37 -0.81", "C 0.13 -2.12 1.43", "C 1.47 -1.73 1.18", "C 1.73 -1.89 -0.20", "H 0.40 -2.56 -1.86", "H -1.46 -2.83 0.04", "H -0.37 -2.10 2.38", "H 2.17 -1.38 1.92", "H 2.66 -1.68 -0.71", "C -2.66 1.19 -1.40", "N -2.08 0.10 -0.62", "C -3.03 -0.42 0.36", "H -3.42 0.84 -2.12", "H -3.16 1.93 -0.76", "H -1.90 1.71 -1.97", "H -3.64 -1.25 -0.03", "H -3.71 0.37 0.71", "H -2.52 -0.81 1.25", "C 3.05 1.07 0.74", "C 1.42 2.73 0.30", "H 3.82 1.84 0.62", "H 2.77 1.01 1.80", "H 3.49 0.12 0.44", "H 1.23 2.78 1.37", "H 2.20 3.47 0.05", "H 0.52 3.02 -0.24", "C -0.02 0.62 3.20", "H -0.88 2.89 2.26", "H -2.27 1.81 2.36", "H -1.61 2.28 0.78", "H 0.48 1.50 3.62", "H -0.88 0.40 3.86", "H 0.67 -0.22 3.26", "H -0.15 0.70 -2.83", "H -2.31 -1.05 -1.79", "O 1.96 3.14 -2.84", "O 2.80 0.14 -3.24", "O 4.13 1.86 -1.91", "H -5.22 -0.28 -0.89", "O 0.30 -1.88 -3.88", "H 3.11 5.33 -0.72", "H 6.33 2.44 -3.61", "H 8.00 4.03 -2.32", "O 10.14 4.55 -1.88", "O -5.63 -0.72 -1.64", "O -2.59 -1.71 -2.52", "O 5.83 1.75 -4.07", "Zn 3.92 3.62 -2.50", "O 3.75 5.32 -1.44", "O 7.44 3.87 -3.09", "Ga 2.10 -1.43 -3.85", "Ga 4.71 0.51 -3.11", "H 10.07 5.47 -1.60", "O 3.37 -2.73 -3.42", "O 1.39 5.91 -3.74", "In -4.68 -2.25 -2.74", "Ga -1.59 -1.62 -4.08"]}, "run_times": ["the ground state of a slab in VASP, in PBEsol and then r²SCAN and then HSE06, with its answer to a field (143 atoms): 1,191 s on 16 vCPUs (AMD EPYC).", "a core hole of a slab in VASP, in PBEsol and then r²SCAN and then HSE06, 7 runs (143 atoms): 1,182 to 1,756 s each on 16 vCPUs (AMD EPYC, Intel Xeon)."]}